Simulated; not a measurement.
{"material": "amorphous SiO₂/largely crystalline HfO₂ with an oxide layer of 75% P and 25% Al", "family": "dipole layers between amorphous silica and largely crystalline hafnia", "design": {"dopant": "P", "codopant": "Al", "share": 25}, "added_cations_1e14_per_cm2": {"Al": 1.81, "P": 5.44}, "method": "Learned potentials made this structure. NEP89 quenched the two films, and PET-MAD relaxed them, and then, with every mass set to 25 u, melted the middle of the stack at 5000 K, held it at 3200 K for 4.5 ps, cooled it to 1400 K in 9 ps and then to 100 K, and relaxed it. r²SCAN at 500 eV (PAW, Γ point, dipole correction) then relaxed it for up to 12 steps, towards 0.12 eV/Å. Atoms tagged 0 stayed where the potentials put them, and those tagged 2 moved as one body. The undoped stacks' and crystalline oxides' values were calculated beforehand in the DFT code, with the same PAW files. A threshold shift is the vacuum step of a blank, which is the same stack with a layer of HfO₂, less this stack's. In trials with P alone, no chain of bonds joined the silica to the hafnia in 3 of 16 cells. The shift of such a cell is that of two separate faces with the oxide between them, and not of a bonded gate stack.", "check_against_measurements": "This method missed its check: for six elements, differences between mean shifts were 0.32 V off, where 0.25 was allowed and predicting no change gives 0.44. That supports a large change's direction, and not its size. The other quantities are unchecked. Measured with Al alone, in other stacks: +40 mV for each 10¹⁴/cm² (Suarez-Segovia et al., IEEE Electron Device Letters), and +0.12 V for 0.56 nm of its oxide (Zheng et al., IEEE Transactions on Electron Devices, 2022). No measured shift was compared for P.", "limits": "There is no silicon channel, gate metal or fixed charge, and the layer was put at the interface by hand. The potentials have no explicit long-range electrostatics. PET-MAD's energies favour large dipoles more than r²SCAN's do, so it probably exaggerates differences between layers. The slab's free faces can set its gap. The melt's height is fixed by an assumed volume for each oxide, which the added thickness mostly repeats.", "note": "This is one small glass. Its step scatters from glass to glass by 0.6 to 1.2 V, depending on the layer, so only the mean of many is a prediction. A state's shares are as the DFT code divides it among the atoms, and another division would give other shares.", "zero_of_the_shifts": "The blank only adds HfO₂ to HfO₂, which should shift nothing, yet its vacuum step lies 0.26 ± 0.05 V from that of the stack with no layer, for an unknown cause. So the zero of these shifts is unsure by about that much, and those from the blank were mostly more negative than the measured ones.", "threshold_shift_of_all_cells_V": {"mean": -0.291, "standard_error": 0.093, "cells": 126, "mean_from_the_stack_with_no_layer": -0.027}, "r2SCAN": {"vacuum_step_hafnia_less_silica_eV": -0.506, "slab_gap_eV": 4.205, "highest_filled_state_shares": {"O": 0.96, "Si": 0.0, "Hf": 0.04, "P": 0.0, "Al": 0.0}, "lowest_empty_state_shares": {"O": 0.41, "Si": 0.0, "Hf": 0.59, "P": 0.0, "Al": 0.0}, "threshold_shift_V": -0.639, "largest_force_left_eV_per_angstrom": 0.075, "dopants": {"Al": {"effective_coordination_number": 3.99, "oxygen_bond_angstrom": 1.749, "share_of_its_oxygens_on_Si": 0.25, "share_of_its_oxygens_on_Hf": 0.12}, "P": {"effective_coordination_number": 3.9, "oxygen_bond_angstrom": 1.533, "share_of_its_oxygens_on_Si": 0.33, "share_of_its_oxygens_on_Hf": 0.33}}, "Si_O_Si_bridges": 41, "oxygens_on_one_Si": 13, "O_O_bonds": 0}, "structure_from_the_learned_potentials": {"cell_angstrom": [10.5, 10.5, 30.0], "elements": "O O O O O O O O O Si O O Si Si O Si Si Si O O O O O O O Si O O O O O Si O O O O O O O O O O Si Si Si O Si O O O Si O O O Si Si O O Si Si Si O Si O Si Si O O Si O Si Si O Hf O O Hf Hf Hf O O Hf Hf O O O O Hf O O O O Hf Hf Hf Hf Hf O O O O Hf Hf O O O Hf O Hf O O O Hf Hf O O Hf O O Hf O Hf O O O Hf Hf O O O O O O Hf O O O O O O O O O O O P O O P O O O O O O P O Al O O O O P P O O O Al O P", "tags": "01101110110101000101001000100111001000011100110111111101000100000100111121112212122111121122111111222112222212221121222222121221111122122212111111111111111111111111111111", "positions_angstrom": [[2.528, 2.356, 7.934], [3.013, 8.468, 10.998], [9.31, 0.27, 10.807], [9.384, 2.866, 5.661], [0.55, 4.643, 12.302], [1.8, 6.198, 10.509], [7.583, 0.545, 15.32], [5.701, 1.542, 8.319], [6.916, 0.913, 12.256], [1.847, 7.766, 10.12], [9.777, 0.232, 5.931], [8.417, 5.006, 12.459], [1.121, 2.605, 8.708], [9.034, 0.993, 15.935], [4.651, 5.591, 5.391], [5.046, 5.304, 8.546], [5.757, 1.38, 6.706], [9.521, 9.202, 9.903], [10.267, 6.33, 7.747], [9.426, 0.114, 17.235], [6.161, 8.542, 8.049], [0.676, 4.146, 8.551], [4.724, 7.837, 13.129], [8.3, 8.687, 6.379], [2.06, 7.514, 8.532], [2.782, 2.344, 6.315], [4.543, 10.234, 12.129], [6.246, 7.569, 5.606], [6.214, 5.723, 7.514], [8.212, 8.245, 10.049], [0.427, 8.573, 10.346], [9.65, 4.385, 11.603], [2.756, 3.814, 5.628], [6.211, 10.37, 6.232], [7.482, 2.298, 10.059], [10.495, 1.789, 7.867], [9.468, 9.701, 8.385], [2.093, 6.323, 6.222], [4.251, 1.66, 6.093], [6.942, 10.354, 9.852], [1.044, 1.827, 10.156], [5.62, 8.269, 10.67], [6.706, 8.83, 6.552], [8.045, 3.649, 6.248], [4.459, 8.668, 11.751], [10.177, 0.808, 14.764], [3.29, 5.213, 6.21], [6.631, 6.088, 13.769], [9.542, 2.7, 11.638], [4.312, 6.041, 9.883], [5.272, 1.169, 12.195], [5.732, 4.026, 9.226], [4.982, 1.932, 10.808], [6.031, 4.162, 12.199], [1.117, 7.121, 7.261], [7.674, 0.906, 10.826], [1.428, 1.684, 5.667], [7.371, 4.934, 5.419], [9.78, 4.975, 8.513], [0.048, 1.482, 11.349], [6.162, 5.963, 5.908], [6.855, 2.518, 6.271], [9.676, 9.382, 6.815], [8.59, 4.231, 7.688], [10.389, 1.69, 6.235], [6.694, 8.785, 9.602], [3.717, 4.89, 7.74], [0.492, 8.458, 6.569], [5.797, 7.371, 14.269], [9.404, 5.022, 10.103], [5.906, 2.504, 9.601], [6.493, 9.845, 15.571], [3.491, 9.17, 24.609], [3.099, 10.293, 16.034], [0.298, 1.695, 19.231], [5.477, 10.19, 19.816], [1.742, 2.769, 24.178], [1.742, 8.018, 24.176], [10.357, 6.46, 18.828], [6.993, 6.729, 24.545], [3.808, 5.482, 20.914], [3.491, 5.354, 23.078], [5.242, 8.017, 24.177], [1.955, 10.38, 17.717], [9.56, 5.114, 15.236], [9.032, 2.55, 16.363], [0.029, 6.866, 20.859], [10.495, 0.104, 23.078], [0.94, 8.266, 18.963], [3.799, 8.542, 17.198], [10.489, 3.92, 24.602], [5.24, 9.484, 22.789], [3.306, 4.983, 19.1], [3.692, 9.779, 19.07], [1.652, 8.259, 20.902], [7.289, 4.222, 18.894], [4.699, 2.657, 17.548], [2.586, 10.191, 20.576], [10.492, 6.73, 24.545], [3.493, 1.48, 24.551], [1.742, 4.233, 22.787], [5.495, 6.961, 20.494], [0.135, 10.298, 18.838], [8.744, 9.488, 22.785], [1.744, 1.507, 22.597], [8.745, 6.759, 22.59], [8.742, 2.767, 24.171], [10.493, 9.171, 24.602], [6.959, 0.169, 18.683], [6.989, 3.918, 24.598], [5.238, 1.505, 22.591], [6.993, 1.478, 24.542], [8.813, 8.238, 20.79], [0.599, 3.36, 18.3], [5.242, 6.756, 22.593], [1.309, 4.959, 19.313], [5.24, 2.768, 24.172], [8.741, 4.236, 22.783], [8.747, 1.508, 22.589], [10.491, 5.353, 23.076], [1.744, 6.755, 22.593], [6.992, 0.102, 23.076], [6.722, 2.21, 18.481], [3.492, 3.921, 24.604], [6.807, 5.396, 20.575], [6.991, 5.353, 23.076], [3.492, 0.103, 23.082], [3.584, 7.897, 20.042], [2.862, 3.139, 18.3], [4.392, 0.728, 17.646], [8.63, 7.277, 19.062], [0.037, 9.589, 20.974], [1.745, 9.482, 22.785], [8.743, 8.02, 24.173], [6.838, 8.545, 14.636], [3.492, 6.728, 24.548], [10.492, 1.479, 24.548], [5.239, 4.235, 22.782], [8.544, 10.013, 19.642], [6.992, 9.169, 24.602], [5.161, 4.198, 18.759], [2.975, 1.684, 15.385], [9.393, 4.408, 18.796], [6.86, 8.219, 21.07], [3.321, 5.586, 12.223], [0.467, 5.384, 15.773], [7.35, 3.775, 14.332], [4.705, 1.934, 13.514], [0.419, 10.3, 13.813], [3.425, 6.085, 17.387], [10.105, 9.208, 13.28], [4.749, 3.307, 15.614], [1.428, 5.807, 14.659], [6.656, 9.509, 17.145], [7.274, 4.702, 17.053], [4.496, 7.156, 17.161], [2.894, 3.924, 10.306], [8.272, 4.043, 15.788], [5.043, 6.967, 15.711], [0.387, 6.472, 16.847], [5.506, 7.045, 18.306], [0.826, 0.81, 12.592], [7.028, 4.682, 13.137], [3.126, 5.314, 10.718], [0.978, 4.075, 16.43], [4.946, 10.176, 15.222], [2.878, 3.594, 13.873], [1.982, 4.952, 13.224], [1.732, 9.924, 14.535], [3.82, 2.662, 14.563]]}, "structure_after_r2SCAN": {"cell_angstrom": [10.5, 10.5, 30.0], "elements": "O O O O O O O O O Si O O Si Si O Si Si Si O O O O O O O Si O O O O O Si O O O O O O O O O O Si Si Si O Si O O O Si O O O Si Si O O Si Si Si O Si O Si Si O O Si O Si Si O Hf O O Hf Hf Hf O O Hf Hf O O O O Hf O O O O Hf Hf Hf Hf Hf O O O O Hf Hf O O O Hf O Hf O O O Hf Hf O O Hf O O Hf O Hf O O O Hf Hf O O O O O O Hf O O O O O O O O O O O P O O P O O O O O O P O Al O O O O P P O O O Al O P", "tags": "01101110110101000101001000100111001000011100110111111101000100000100111121112212122111121122111111222112222212221121222222121221111122122212111111111111111111111111111111", "positions_angstrom": [[2.528, 2.356, 7.934], [2.988, 8.458, 10.956], [9.296, 0.25, 10.763], [9.384, 2.866, 5.661], [0.528, 4.582, 12.203], [1.791, 6.172, 10.488], [7.515, 0.423, 15.116], [5.701, 1.542, 8.319], [6.903, 0.879, 12.207], [1.823, 7.741, 10.112], [9.777, 0.232, 5.931], [8.372, 4.932, 12.392], [1.121, 2.605, 8.708], [8.955, 0.871, 15.747], [4.651, 5.591, 5.391], [5.046, 5.304, 8.546], [5.757, 1.38, 6.706], [9.504, 9.176, 9.896], [10.267, 6.33, 7.747], [9.324, -0.019, 17.036], [6.161, 8.542, 8.049], [0.676, 4.146, 8.551], [4.648, 7.763, 13.034], [8.3, 8.687, 6.379], [2.06, 7.514, 8.532], [2.782, 2.344, 6.315], [4.524, 10.199, 12.069], [6.246, 7.569, 5.606], [6.214, 5.723, 7.514], [8.204, 8.21, 10.025], [0.405, 8.538, 10.324], [9.614, 4.329, 11.555], [2.756, 3.814, 5.628], [6.211, 10.37, 6.232], [7.484, 2.286, 10.026], [10.495, 1.789, 7.867], [9.468, 9.701, 8.385], [2.093, 6.323, 6.222], [4.251, 1.66, 6.093], [6.956, 10.334, 9.813], [1.047, 1.814, 10.138], [5.608, 8.25, 10.632], [6.706, 8.83, 6.552], [8.045, 3.649, 6.248], [4.434, 8.641, 11.692], [10.132, 0.688, 14.612], [3.29, 5.213, 6.21], [6.535, 5.971, 13.602], [9.52, 2.641, 11.603], [4.309, 6.03, 9.877], [5.261, 1.124, 12.134], [5.737, 4.021, 9.199], [4.962, 1.888, 10.752], [6.014, 4.065, 12.009], [1.117, 7.121, 7.261], [7.671, 0.891, 10.786], [1.428, 1.684, 5.667], [7.371, 4.934, 5.419], [9.78, 4.975, 8.513], [0.038, 1.438, 11.305], [6.162, 5.963, 5.908], [6.855, 2.518, 6.271], [9.676, 9.382, 6.815], [8.59, 4.231, 7.688], [10.389, 1.69, 6.235], [6.696, 8.768, 9.591], [3.717, 4.89, 7.74], [0.492, 8.458, 6.569], [5.742, 7.261, 14.126], [9.366, 5.006, 10.079], [5.905, 2.507, 9.595], [6.432, 9.721, 15.377], [3.361, 9.096, 24.362], [3.042, 10.149, 15.841], [0.22, 1.541, 19.018], [5.406, 10.104, 19.586], [1.612, 2.695, 23.932], [1.613, 7.944, 23.93], [10.221, 6.292, 18.646], [6.864, 6.655, 24.299], [3.67, 5.398, 20.69], [3.361, 5.28, 22.832], [5.112, 7.943, 23.931], [1.883, 10.221, 17.505], [9.492, 4.97, 15.037], [8.944, 2.426, 16.165], [-0.095, 6.719, 20.649], [10.366, 0.03, 22.831], [0.811, 8.108, 18.754], [3.736, 8.416, 16.988], [10.36, 3.845, 24.356], [5.111, 9.41, 22.543], [3.207, 4.87, 18.891], [3.61, 9.681, 18.868], [1.549, 8.136, 20.673], [7.189, 4.127, 18.708], [4.617, 2.535, 17.407], [2.47, 10.089, 20.338], [10.363, 6.656, 24.298], [3.364, 1.405, 24.305], [1.613, 4.159, 22.54], [5.393, 6.866, 20.281], [0.052, 10.145, 18.631], [8.615, 9.414, 22.539], [1.615, 1.433, 22.35], [8.616, 6.685, 22.344], [8.612, 2.693, 23.925], [10.363, 9.097, 24.356], [6.888, 0.07, 18.452], [6.86, 3.844, 24.352], [5.109, 1.431, 22.344], [6.864, 1.404, 24.296], [8.683, 8.113, 20.565], [0.521, 3.212, 18.117], [5.112, 6.682, 22.347], [1.213, 4.826, 19.105], [5.111, 2.694, 23.926], [8.612, 4.162, 22.537], [8.618, 1.434, 22.343], [10.362, 5.279, 22.83], [1.615, 6.681, 22.347], [6.863, 0.028, 22.83], [6.635, 2.112, 18.271], [3.362, 3.846, 24.358], [6.702, 5.301, 20.398], [6.862, 5.279, 22.83], [3.362, 0.028, 22.836], [3.482, 7.808, 19.822], [2.773, 2.997, 18.136], [4.301, 0.606, 17.409], [8.487, 7.1, 18.868], [-0.071, 9.46, 20.737], [1.615, 9.408, 22.538], [8.614, 7.946, 23.927], [6.808, 8.416, 14.461], [3.362, 6.654, 24.302], [10.363, 1.404, 24.302], [5.11, 4.16, 22.536], [8.441, 9.873, 19.41], [6.863, 9.095, 24.356], [5.067, 4.099, 18.578], [2.87, 1.529, 15.158], [9.298, 4.25, 18.587], [6.74, 8.133, 20.858], [3.308, 5.533, 12.189], [0.38, 5.261, 15.608], [7.238, 3.656, 14.185], [4.697, 1.904, 13.432], [0.355, 10.164, 13.669], [3.32, 5.964, 17.169], [10.006, 9.117, 13.1], [4.585, 3.241, 15.509], [1.368, 5.731, 14.54], [6.573, 9.377, 16.945], [7.19, 4.609, 16.87], [4.404, 7.023, 16.965], [2.895, 3.906, 10.252], [8.192, 3.929, 15.624], [4.987, 6.822, 15.538], [0.256, 6.346, 16.672], [5.408, 6.903, 18.108], [0.822, 0.696, 12.49], [6.964, 4.578, 12.997], [3.117, 5.288, 10.686], [0.9, 3.95, 16.252], [4.891, 10.051, 15.012], [2.782, 3.464, 13.697], [1.945, 4.878, 13.133], [1.649, 9.731, 14.378], [3.718, 2.564, 14.431]]}, "run_times": ["melt and quench of 2 cells with the learned potential PET-MAD, 64 runs (170 atoms): 2,314 to 6,516 s each on 4 vCPUs (AMD EPYC, Intel Xeon).", "r²SCAN relaxation, 128 runs (170 atoms): 113 to 1,440 s each on 16 vCPUs (AMD EPYC, Intel Xeon).", "HSE06 single point, 3 runs (170 atoms): 576 to 967 s each on 16 vCPUs (AMD EPYC, Intel Xeon)."]}